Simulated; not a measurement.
{"formula": "NiCo2MnTe6", "space_group": "R3", "property": "electric field gradients and quadrupole couplings", "method": {"name": "r²SCAN", "program": "our DFT code", "known_error": "In our tests on 74 crystals, none a known magnet or with a U, 83 quadrupole couplings lay typically 10% from the measured ones, but small ones can be far off, and in four salts with nearly degenerate d orbitals Fe's Mössbauer splittings were mostly 1.6 to 3 times too large."}, "notes": ["The gradients are for atoms at rest. Vzz is the tensor's principal value of largest size. A coupling is the size of eQVzz/h, for the isotope's tabulated quadrupole moment Q (Stone, IAEA, INDC(NDS)-0833, 2021). A site's number counts its element's sites in the structure's order.", "Spin–orbit coupling is left out, which can move the gradients at and beside Te. In our tests it moved some heavy elements' by next to nothing, and Bi's in Bi₂Se₃ by over half.", "The gradient at Ni is less sure than the known error says. In our repeats of gradients over 0.3 × 10²¹ V/m² that passed our other checks, our DFT code's and VASP's sizes differed by over a quarter at 17 of 48 sites of Ni and 12 of 44 of Ir, against 4% of all others.", "The gradients are those of the magnetic state, whose order, uneven filling of the orbitals or slight distortion can give a site a gradient or an asymmetry that the structure's symmetry forbids. Where it makes a site's atoms differ, the largest is given. An NQR line leaves out the hyperfine field of that order, which would split it.", "The remaining notes are on the crystal's structure and ground state.", "r²SCAN can give a metal moments that are too large, or that the real one lacks, and can choose the wrong order."], "caution": "Some of these results are doubtful; see the notes after them.", "structure": {"cell": {"a": 6.752, "c": 16.971}, "sites": [["Ni", "3a", 0, 0, 0], ["Co", "3a", 0, 0, 0.1918], ["Co", "3a", 0, 0, 0.6856], ["Mn", "3a", 0, 0, 0.5015], ["Te", "9b", 0.0103, 0.3417, 0.2635], ["Te", "9b", 0.0308, 0.6812, 0.7604]], "relaxed_in": "r²SCAN", "starting_structure": "a calculated one from the Alexandria database"}, "values": {"sites": {"Ni": {"Vzz_1e21_V_per_m2": -0.33, "asymmetry": 0.0, "isotope": "61Ni", "quadrupole_coupling_size_MHz": 1.28, "highest_NQR_line_MHz": 0.639}, "Co1": {"Vzz_1e21_V_per_m2": -0.62, "asymmetry": 0.0, "Vzz_axis": "along c", "isotope": "59Co", "quadrupole_coupling_size_MHz": 6.34, "highest_NQR_line_MHz": 1.36}, "Co2": {"Vzz_1e21_V_per_m2": 0.83, "asymmetry": 0.0, "Vzz_axis": "along c", "isotope": "59Co", "quadrupole_coupling_size_MHz": 8.42, "highest_NQR_line_MHz": 1.8}, "Mn": {"Vzz_1e21_V_per_m2": 0.69, "asymmetry": 0.0, "isotope": "55Mn", "quadrupole_coupling_size_MHz": 5.52, "highest_NQR_line_MHz": 1.66}, "Te1": {"Vzz_1e21_V_per_m2": -19.1, "asymmetry": 0.41}, "Te2": {"Vzz_1e21_V_per_m2": -22.1, "asymmetry": 0.42}}}, "ground_state": {"method": "r²SCAN", "program": "our DFT code", "energy_above_hull_meV_per_atom": 110, "magnetic_order": "ferromagnetic"}, "notes_on_the_results": {"notes": ["By Löwdin's projections, Co1's d orbitals hold 7.94 electrons, and dxy + dx²−y² − (dxz + dyz)/2 − dz² is −0.05, with z along the axis of Vzz; Co2's d orbitals hold 7.94 electrons, and dxy + dx²−y² − (dxz + dyz)/2 − dz² is −0.01, with z along the axis of Vzz. These counts move charge from anions to cations, so they compare only between sites with like neighbours, and to about 0.03 electron. A positive imbalance makes Vzz more positive, but uneven p orbitals, which aren't counted, often outweigh it.", "At Ni, Mn, Te1 and Te2, a coarser mesh of k-points may change the gradient by up to a quarter, or by 0.04 × 10²¹ V/m² where it is small."]}, "run_times": {"this_property": ["Our DFT code, r²SCAN single point with electric field gradients, 2 runs (10 atoms, spin-polarised): 2.9 min (10×10×10 k-mesh) and 5.1 min (12×12×12 k-mesh) on 16 vCPUs (AMD EPYC).", "Our DFT code, r²SCAN single point (10 atoms, 432 k-points, spin-polarised): 86 s on 16 vCPUs (AMD EPYC).", "Together these used 2.5 vCPU-hours."]}}